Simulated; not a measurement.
{"fragment": "AlCpI2", "formula": "AlC5H5I2", "abbreviations": {"Cp": "cyclopentadienyl, C5H5"}, "face": "Al₃Ta(110)", "about": "Part of a network of reactions for the thermal atomic layer deposition of Al3Ta on itself. The slab was cut from the crystal at rev-vdW-DF2's lattice (a = 3.846, c = 8.550 Å), and is 8.1 Å thick, with its lowest 57% of atoms held and Al outermost. In rev-vdW-DF2 it had the lowest surface energy of 23 endings of 9 low-index faces that aren't polar, each in its smallest cell, at chemical potentials midway between those of the film's equilibria with its two neighbouring solids. In rev-vdW-DF2's tests of this slab with Cl, CO and an adatom, a finer k-mesh than the energies' moved an energy of adsorption by up to 0.01 eV (0.7%), a wider cell (where the site was the same) by 0.01 eV (0.6%), and more held layers by 0.04 eV (2.3%), where the percentages are of those energies' mean size.", "method": "Plane-wave PAW DFT. rev-vdW-DF2 made the structures and vibrations, from starts that learned potentials proposed, and r²SCAN+rVV10, optB88-vdW and RPBE are single points on those structures. optB88-vdW is close kin to rev-vdW-DF2, so their agreement shows little, and RPBE has no dispersion, so it binds large fragments too weakly. A star marks what is adsorbed. Each fragment is alone in its cell on a clean face, where a film that grows is crowded and rough. Energies are electronic, with no zero-point energy unless they say so. The slab is Al66Ta18, with its lowest 48 atoms held, in a cell of 1.40 nm² by 25 Å, with a dipole correction. Its k-mesh is 2×2 shifted for structures and 3×3 for energies, which are extrapolated from a Gaussian smearing of 0.2 eV. Each energy had a search for lower electronic states. rev-vdW-DF2's also tested for a magnet, and the other methods have spin only where it found one. Free molecules and solids were relaxed in rev-vdW-DF2 too, in cells and meshes of their own, and each method has one cutoff for them and the slab. Atoms count as bonded within 1.22 times the sum of their covalent radii plus 0.1 Å, and hollows of different stacking aren't told apart. Wavenumbers are with the slab held still, so by the reduced mass the stretch of a bond to one of its atoms is too low, by up to about half where that atom is much the lighter.", "search": "The learned potential PET-MAD relaxed 112 starts, which were made by docking it at random sites. It then tried 96 changes to the lowest. Another learned potential relaxed 144 more starts. DFT relaxed 3 of the proposed structures.", "known_errors": ["Against 9 binding energies of H, O and small molecules on Ru, Rh and Ir, derived from measurements, the mean absolute error was 0.33 eV (29% of the mean size) in rev-vdW-DF2, 0.49 (43%) in r²SCAN+rVV10, 0.33 (29%) in optB88-vdW and 0.29 (25%) in RPBE. In rev-vdW-DF2, all of them were too strong. RPBE's error is mostly that of NH₃ and two alkanes, which it binds too weakly or not at all. In rev-vdW-DF2, 7 differences between them of over 0.2 eV (0.61 on average) were 25% off, and 100% had the right sign. So rev-vdW-DF2 missed our pass mark (0.2 eV and 25%, with differences under 50% off and 85% right in sign). Trends between faces are barely tested. No measured case had a halogen, a precursor or a large ligand, or was on Mo or a compound.", "In all 26 whole reactions that were checked against tabulated enthalpies (of metal halides, carbonyls and RuO₄), all four methods put the way from the gaseous precursor to the film too far uphill, by a mean 1.6 to 1.9 eV a molecule (47% to 57% of the mean size). Their spread doesn't show this error, and how it's shared among the steps is unknown.", "A random 75 early fragments were searched again, about three times as hard and from another seed. In rev-vdW-DF2 that found a state over 0.1 eV lower (3% of a mean formation energy) in 6 of them, by at most 0.8 eV. The larger ones among them had had about 50 to 65 starts on PET-MAD, where later ones have 112."], "first_starts_that_became_something_else_on_PET-MAD": {"AlCpI* + I*": 44, "Al(Cp)* + 2 I*": 18, "Al(cyclo[CCHCHCHCH])I2* + H*": 1}, "adsorption_energy_eV": {"reaction": "AlCpI2(g) → AlCpI2*", "rev-vdW-DF2": -2.61, "r²SCAN+rVV10": -2.58, "optB88-vdW": -2.59, "RPBE": -1.15, "range": "1.46 eV, 65% of their mean size (0.03 eV without RPBE)", "signs": "agree"}, "formation_energy_eV": {"reaction": "Al(solid) + 5 CH4(g) + 2 HI(g) → AlCpI2* + 8.5 H2(g)", "rev-vdW-DF2": 1.28, "r²SCAN+rVV10": 1.86, "optB88-vdW": 1.09, "RPBE": 3.47, "range": "2.38 eV, 124% of their mean size (0.77 eV without RPBE)", "signs": "agree"}, "desorption": {"about": "Whole, by detailed balance with an ideal gas, assuming that every collision sticks with no barrier, on 15 sites a nm². It may react sooner. The adsorbate's atoms vibrate harmonically on a rigid slab, with imaginary modes and those under 50 cm⁻¹ raised to that, which understates the entropy of what is loosely bound.", "°C": [200, 300, 400], "rev-vdW-DF2_zero_point_change_on_adsorbing_eV": -0.02, "free_energy_of_adsorption_at_10_Pa_eV": {"rev-vdW-DF2": [-1.2, -0.91, -0.63], "r²SCAN+rVV10": [-1.17, -0.89, -0.6], "optB88-vdW": [-1.18, -0.89, -0.61], "RPBE": [0.26, 0.54, 0.82]}, "log10_rate_constant_per_s": {"rev-vdW-DF2": [-9.1, -4.4, -1.1], "r²SCAN+rVV10": [-8.8, -4.2, -1.0], "optB88-vdW": [-8.9, -4.2, -1.0], "RPBE": [6.4, 8.4, 9.7], "range": [15.5, 12.8, 10.8], "range_without_RPBE": [0.3, 0.2, 0.1]}}, "in_rev-vdW-DF2": {"bonded": "Al to 4 Al and 1 Ta; I to 1 Al (×2)", "bonds_to_the_slab_Å": {"Al1–Ta(s)": [2.7], "Al1–Al(s)": [2.89, 2.91, 3.11, 3.13], "I12–Al(s)": [2.81], "I13–Al(s)": [2.83]}, "own_bonds_Å": {"Al1–C2": 2.13, "C2–C4": 1.45, "C4–C6": 1.4, "C6–C8": 1.44, "C2–C10": 1.44, "C8–C10": 1.4, "Al1–I12": 2.84, "Al1–I13": 2.85}, "bader_charge_e": -1.04, "bader_charges_e": {"Al1": 1.12, "C2": -0.46, "C4": -0.12, "C6": -0.17, "C8": -0.19, "C10": -0.11, "I12": -0.71, "I13": -0.7}, "work_function_eV": {"clean": 4.01, "with_it": 4.01}, "d_band_centre_of_the_bonded_atoms_when_clean_eV": 0.47, "largest_move_of_a_slab_atom_Å": 0.12, "wavenumbers_cm-1": "18 39 43 66 71 81 88 114 117 134 164 192 209 222 369 575 604 753 755 774 819 824 863 880 972 996 1041 1052 1100 1232 1317 1365 1398 1448 3090 3107 3117 3127 3131", "poses_and_their_eV_above_it_on_the_structures_mesh": [["Al to 4 Al and 1 Ta; I to 1 Al (×2)", 0.0], ["Al to 4 Al and 1 Ta; I to 1 Al (×2)", 0.3], ["Al to 4 Al and 1 Ta; I to 1 Al; I to 2 Al", 0.31]], "structure_Å": "Al1 0.00 0.00 1.55; C2 0.00 1.31 3.22; H3 0.03 0.53 3.98; C4 1.12 2.16 2.90; H5 2.17 1.91 3.07; C6 0.63 3.36 2.38; H7 1.23 4.23 2.10; C8 -0.81 3.31 2.40; H9 -1.47 4.13 2.13; C10 -1.19 2.08 2.93; H11 -2.21 1.74 3.11; I12 -1.94 -1.66 2.79; I13 2.03 -1.59 2.76; Ta(s) -0.02 0.18 -1.14; Al(s) -1.43 2.35 0.06; Al(s) 1.38 -2.04 0.04; Al(s) 1.38 2.36 0.05; Al(s) -1.43 -2.04 0.05"}, "run_times": ["a search for a fragment's poses with the learned potential PET-MAD (97 atoms): 1,138 s on 16 vCPUs (Intel Xeon).", "relaxations with a learned potential, and not DFT (97 atoms): 27 s on one shared H100.", "rev-vdW-DF2 relaxation of a slab, 4 runs (84 to 97 atoms): 35 to 282 s each on 16 vCPUs (AMD EPYC).", "rev-vdW-DF2 single point on a slab, with a search for lower electronic states, 3 runs (84 to 97 atoms): 18 to 240 s each on 16 vCPUs (AMD EPYC).", "r²SCAN+rVV10 single point on a slab, with a search for lower electronic states, 2 runs (84 to 97 atoms): 126 to 136 s each on 16 vCPUs (AMD EPYC).", "optB88-vdW single point on a slab, with a search for lower electronic states, 2 runs (84 to 97 atoms): 29 to 50 s each on 16 vCPUs (AMD EPYC).", "RPBE single point on a slab, with a search for lower electronic states, 2 runs (84 to 97 atoms): 28 to 41 s each on 16 vCPUs (AMD EPYC).", "rev-vdW-DF2 force constants of an adsorbate by finite differences in the DFT code, 3 runs (97 atoms): 323 to 470 s each on 16 vCPUs (AMD EPYC)."]}